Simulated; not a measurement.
{"formula": "Ni3Sn", "space_group": "Pm-3m", "property": "lattice thermal conductivity", "of": {"temperature_K": 600}, "method": {"name": "the phonons' Boltzmann equation with three-phonon, four-phonon and isotope scattering but none by electrons, and wave-like tunnelling between branches, on forces from r²SCAN", "program": "The DFT code, phono3py 4.13 and FourPhonon 1.3, with our own scripts for the force constants", "known_error": "In our test on six metals, against the lattice's part in published calculations that have the electrons' scattering, three came within 15% and three were about 2 to 4 times too high, and four carbides and nitrides that we checked for their high values were 4 to 9 times too high."}, "notes": ["The conductivity is a mean over directions, for the perfect lattice as it is at 0 K, whether or not that survives to this temperature.", "The force constants were fitted to the forces in 72 randomly displaced supercells, without the long-range forces of Born charges, which need a gap.", "In r²SCAN the crystal has no gap, or one of under 0.1 eV. Heat that electrons carry, which is most of a good metal's, is left out, and so is their scattering of phonons. In our test, InAs, InSb and black phosphorus, whose calculated gaps are under 0.1 eV, came within 13% of their measured conductivities. Cu, TiC and θ-TaN came within 15% of the lattice's part in published calculations that have that scattering, but W was 4 times as high. Al was about 2 to 3.5 times as high as published even without it.", "The strongest bonds set the cubic forces' share, which says little of a loosely held atom.", "The carriers' medians are weighted by the heat that each mode carries, and that of the free path needn't be the product of the other two. These medians follow whichever modes still carry the heat, so more scattering can raise them.", "Branches are counted from the lowest at each wavevector.", "The phonons' mesh has 3,375 wavevectors, and a listed mode's share of the heat is that of all its equivalent wavevectors together. The modes nearest Γ also stand for the longer waves that the mesh misses, so their shares, and those of the lowest frequencies, depend on the mesh. The four-phonon rates are sampled at random, so the lifetime and share of a mode that is scattered mostly that way can be far off.", "Tunnelling between branches is in the conductivity, and is left out of the shares of the heat and of the medians. Tunnelling isn't calculated again for any figure in grains, with one isotope or without four-phonon scattering.", "The grains' walls are taken to scatter every phonon.", "The heat capacity and the diffusivity too are the vibrations' alone.", "The supercells' electrons are smeared by 0.2 eV, which weakens any anomaly that comes from the Fermi surface.", "Wavevectors q are in the reciprocal axes of the conventional cell.", "The values leave out spin–orbit coupling."], "structure": {"cell": {"a": 3.688}, "sites": [["Ni", "3c", 0, 0.5, 0.5], ["Sn", "1a", 0, 0, 0]], "relaxed_in": "r²SCAN", "starting_structure": "a measured one from the Crystallography Open Database"}, "values": {"conductivity_W_per_m_K": 5.1, "isotopically_pure_conductivity_W_per_m_K": 5.2, "conductivity_in_100_nm_grains_W_per_m_K": 4.3, "lattice_thermal_diffusivity_mm2_per_s": 1.6, "isochoric_heat_capacity_MJ_per_m3_K": 3.25, "heat_carriers": {"median_free_path_nm": 5.5, "median_speed_km_per_s": 2.5, "median_lifetime_ps": 2.2, "percent_of_heat_capacity_that_carries_half_the_heat": 4.7}, "frequency_below_which_heat_is_carried_cm-1": {"50%": 114, "90%": 193}, "percent_of_heat_by_frequency_cm-1": {"0 to 25": 5, "25 to 50": 15, "50 to 75": 11, "75 to 100": 11, "100 to 125": 15, "125 to 150": 13, "150 to 175": 11, "175 to 200": 12, "200 to 225": 4, "over 225": 3}, "percent_of_heat_by_branch": {"1": 18, "2": 17, "3": 28, "4": 5, "5": 7, "6": 7, "7 to 12": 16}, "modes_that_carry_the_most_heat": [{"branch": 3, "at": "q = (1/15, 0, 0)", "equivalent_wavevectors": 6, "frequency_cm-1": 32, "speed_km_per_s": 5.2, "lifetime_ps": 42, "percent_of_heat": 6.4}, {"branch": 1, "at": "q = (1/15, 1/15, 0)", "equivalent_wavevectors": 12, "frequency_cm-1": 22, "speed_km_per_s": 2.5, "lifetime_ps": 43, "percent_of_heat": 2.6}, {"branch": 3, "at": "q = (1/15, 1/15, 0)", "equivalent_wavevectors": 12, "frequency_cm-1": 48, "speed_km_per_s": 5.5, "lifetime_ps": 8.1, "percent_of_heat": 2.3}, {"branch": 3, "at": "q = (2/15, 1/15, 0)", "equivalent_wavevectors": 24, "frequency_cm-1": 73, "speed_km_per_s": 5.2, "lifetime_ps": 5.2, "percent_of_heat": 2.1}, {"branch": 3, "at": "q = (1/5, 2/15, 1/15)", "equivalent_wavevectors": 48, "frequency_cm-1": 120, "speed_km_per_s": 4.6, "lifetime_ps": 2.5, "percent_of_heat": 1.5}, {"branch": 2, "at": "q = (1/15, 0, 0)", "equivalent_wavevectors": 6, "frequency_cm-1": 20, "speed_km_per_s": 3.3, "lifetime_ps": 23, "percent_of_heat": 1.4}, {"branch": 1, "at": "q = (1/15, 0, 0)", "equivalent_wavevectors": 6, "frequency_cm-1": 20, "speed_km_per_s": 3.3, "lifetime_ps": 23, "percent_of_heat": 1.4}, {"branch": 3, "at": "q = (2/15, 1/15, 1/15)", "equivalent_wavevectors": 24, "frequency_cm-1": 82, "speed_km_per_s": 5.2, "lifetime_ps": 3.2, "percent_of_heat": 1.3}], "heat_capacity_weighted_anharmonic_linewidth_percent_of_frequency": 2.6, "cubic_forces_at_classical_thermal_displacements_percent_of_harmonic": 23, "four_phonon_percent_of_heat_carrying_phonons_scattering": 20, "tunnelling_percent_of_conductivity": 5}, "ground_state": {"method": "r²SCAN", "program": "dft", "energy_above_hull_meV_per_atom": 6, "magnetic_order": "none"}, "notes_on_the_results": {"notes": ["The conductivity would be 32% higher without four-phonon scattering, and 4% lower in the relaxation-time approximation.", "Our own correction for the longest sound waves, which phono3py's mesh samples poorly, gives 6% of the conductivity.", "A separate calculation of its harmonic spectrum, by frozen waves, found no imaginary mode at its own wavevectors."]}, "run_times": {"this_property": ["Drawing of randomly displaced supercells: 1 s on 4 vCPUs (AMD EPYC).", "r²SCAN single point, 64 runs: from 17 s (16 atoms, 105 k-points) to 3.6 min (32 atoms, 150 k-points) on 16 vCPUs, summing to 62 min.", "r²SCAN single point, 12 runs: from 61 s (16 atoms, 4×4×4 k-mesh) to 2.5 min (20 atoms, 60 k-points) on 4 vCPUs, summing to 18 min.", "phono3py and FourPhonon, phonon Boltzmann transport with three-phonon scattering and randomly sampled four-phonon processes, after a fit of force constants to given forces (4 atoms, 3,375 three-phonon q-points): 73 s on 16 vCPUs (Intel Xeon).", "Together these used 18 vCPU-hours."]}}